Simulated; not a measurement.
{"formula": "Tl2Cu3RhF12", "space_group": "C2/m", "property": "magnetic ground state among collinear orders", "method": {"name": "r²SCAN+U (U = 3 eV on Cu)", "program": "dft", "known_error": "It can choose the wrong order, or give one to a crystal that really has none, and on three antiferromagnets of divalent Cu in our tests, r²SCAN with a U made the strongest coupling 1.3 to 1.9 times the measured one. Its competing phases and elements may have used any of our builds. Put on one zero, their energies agreed within 0.13 meV per atom in nine of ten, but about one magnetic run in fifty ended in another state."}, "notes": ["The moments are spins alone, and a site's is that within a sphere whose radius is about 0.4 of its atom's shortest bond. That holds only a third to three quarters of a 4d or 5d ion's spin.", "A label such as Cu2 counts that element's sites, in the structure's order.", "The values with spin–orbit coupling rest on a further run, with no atom moved and the spins started along c. All the others leave it out.", "The magnetic orders were compared without spin–orbit coupling, which is strong on Rh, and can change which is lowest.", "Where Cu is beyond divalent, the gap and the moments can be false: r²SCAN with a U gave both to LaCuO₃, whose films are paramagnetic metals (Wang et al., arXiv:2504.07369, 2025)."], "caution": "Some of these results are doubtful; see the notes after them.", "structure": {"cell": {"a": 12.157, "b": 7.09, "c": 7.796, "beta": 122.4}, "sites": [["Tl", "4i", 0.3619, 0, 0.697], ["Cu", "2a", 0, 0, 0], ["Cu", "4e", 0.25, 0.25, 0], ["Rh", "2c", 0, 0, 0.5], ["F", "4i", 0.077, 0, 0.3353], ["F", "4i", 0.3188, 0, 0.0479], ["F", "8j", 0.1242, 0.1894, 0.6596], ["F", "8j", 0.1243, 0.1951, 0.0664]], "relaxed_in": "r²SCAN+U (U = 3 eV on Cu)", "starting_structure": "a calculated one from the Alexandria database"}, "values": {"magnetic_order": "ferrimagnetic", "kind_of_order_is_decided_in_this_method": true, "net_moment_μB_per_formula_unit": 0.0, "site_moments_μB": {"Cu2": 0.8, "Cu1": -0.8, "Rh": -0.58, "F2": 0.08, "F3": -0.06}, "with_spin_orbit": {"sizes_of_spin_moments_μB": {"Cu": 0.8, "Rh": 0.57}}, "without_it_on_the_same_k_points": {"sizes_of_spin_moments_μB": {"Cu": 0.8, "Rh": 0.58}}, "list_of_orders": [{"order": "the ground state's order (spins opposed in 2/3 of the Cu–Cu pairs at 3.49 Å, 2/3 of the Cu–Rh pairs at 3.86 Å and 2/3 of the Cu–Cu pairs at 6.05 Å)", "energy_meV_per_magnetic_atom": -12.9}, {"order": "spins opposed in 2/3 of the Cu–Cu pairs at 3.49 Å, 1/3 of the Cu–Rh pairs at 3.86 Å and 2/3 of the Cu–Cu pairs at 6.05 Å", "energy_meV_per_magnetic_atom": -9.8}, {"order": "spins opposed in 2/3 of the Cu–Cu pairs at 3.49 Å, 2/3 of the Cu–Rh pairs at 3.86 Å and 1/3 of the Cu–Cu pairs at 6.05 Å", "energy_meV_per_magnetic_atom": -8.5}, {"order": "parallel spins", "energy_meV_per_magnetic_atom": 0}, {"order": "Cu opposed to Rh (spins opposed in none of the Cu–Cu pairs at 3.49 Å, all of the Cu–Rh pairs at 3.86 Å and none of the Cu–Cu pairs at 6.05 Å)", "energy_meV_per_magnetic_atom": 7.4}]}, "ground_state": {"method": "r²SCAN+U", "program": "dft", "energy_above_hull_meV_per_atom": 26}, "notes_on_the_results": {"notes": ["By their coarse meshes of k-points, the list's energies can be several meV off.", "The crystal's relaxation began in space group R-3m with 18 atoms in the primitive cell, and didn't keep that symmetry.", "Spins are opposed in all of the Cu1–Cu2 pairs at 3.52 Å and in none of the Cu2–Cu2 pairs at 3.55 Å.", "This is the lowest state found from ten collinear starts. The list's distances and energies, per Cu or Rh atom, are from rougher runs with fewer k-points, on the structure to which parallel spins first relaxed. With the two compared states relaxed and with the full k-points, this state lies 10.8 meV per Cu or Rh atom below parallel spins. The list leaves out further states, from −8.1 up.", "Parallel spins gain 8.7 meV per Cu or Rh atom by a distortion that changes the crystal's symmetry, to which an opposed order led, and the comparison allows for that.", "The electrons with a U may settle in several states, and this is the lowest that a search found in this cell.", "The crystal has moments on Rh, which has no U, and in our tests on such compounds the gap in r²SCAN+U was typically a third of HSE06's."]}}